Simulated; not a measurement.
{"formula": "Y2MgRh4Ga3", "space_group": "P-4m2", "property": "optical response and colour of a metal", "method": {"name": "r²SCAN", "program": "dft", "known_error": "In our tests on 21 metals, its reflectance near 633 nm missed the measured one by 4 percentage points in the median, but by 19 to 28 in copper, TiN and AuAl₂, and in an earlier test by 38 in VN."}, "notes": ["The spectrum is that of independent particles, without local fields or spin–orbit coupling. The free electrons' damping isn't calculated, but taken as 0.1 eV. The transitions between bands are smeared by 0.1 eV, and their lifetimes, which would smooth peaks and dips, are left out.", "A reflectance is a flat surface's at normal incidence, and the colour is that of its mirror reflection in daylight. They and ε are means over polarisations. The film is free-standing and has that mean ε, and the sunlight is AM1.5G. The sphere is far smaller than the wavelength, and a value for a range is a mean over photon energy. The dip is the lowest clear local minimum from 390 to 750 nm, and its place is only rough.", "The lowest plasmon is taken as the first energy at which ε₁ rises through zero with an ε₂ under 2, or under 5 if that zero is sharp. The strongest peak of energy loss can lie far higher. Over 8 eV ε₁ often grazes zero, so the plasmon can be many eV wide, and another zero could have counted. Its energy hasn't been tested against measurement."], "values": {"unscreened_plasma_energy_of_free_electrons_eV": 4.09, "least_unscreened_plasma_energy_over_polarisations_eV": 3.72, "polarisation_of_plasmon_and_onset": "across c", "lowest_plasmon_eV": 13.39, "interband_onset_eV": null, "reflectance_percent": {"450 nm": 58, "550 nm": 55, "633 nm": 56, "650 nm": 57}, "permittivity_at_633_nm": {"ε1": -3.3, "ε2": 19}, "dip_in_reflectance": {"wavelength_nm": 510, "reflectance_percent": 55}, "interband_ε2": {"0.5 eV": 52, "0.75 eV": 48, "1 eV": 36, "1.25 eV": 28, "1.5 eV": 27, "2 eV": 18, "3 eV": 12, "5 eV": 5.6}, "plasmonic_quality_−ε1/ε2_at_633_nm": 0.17, "colour_CIELAB": {"L*": 79, "a*": 1, "b*": -2, "C*": 2}, "sunlight_absorbed_by_an_opaque_piece_percent": 39, "daylight_through_a_10_nm_film_percent": 24, "width_of_hyperbolic_range_eV": 0.0, "absorption_of_a_small_sphere_in_water_um2_per_um3": {"400 to 700 nm": 17, "700 to 1350 nm": 5.1}, "mean_interband_ε2_from_800_to_2500_nm": 37}, "structure": {"cell": {"a": 4.185, "c": 10.285}, "sites": [["Y", "2g", 0, 0.5, 0.2669], ["Mg", "1a", 0, 0, 0], ["Rh", "1c", 0.5, 0.5, 0.5], ["Rh", "1d", 0, 0, 0.5], ["Rh", "2g", 0, 0.5, 0.8598], ["Ga", "1b", 0.5, 0.5, 0], ["Ga", "2g", 0, 0.5, 0.624]], "relaxed_in": "r²SCAN", "starting_structure": "a calculated one from the Alexandria database"}, "ground_state": {"method": "r²SCAN", "program": "dft", "energy_above_hull_meV_per_atom": 48, "magnetic_order": "none"}, "notes_on_the_results": {"notes": ["The free electrons' plasma energy is 4.09 eV (4.3 across c and 3.7 along c). The plasmon is given for light polarised across c, where the crystal conducts best. That polarisation's ε₁ first rises through zero at 1.01 eV, but with an ε₂ of 29 that is too damped to count as a plasmon. The lowest zero that is sharp, or has little loss, is the plasmon at 13.39 eV.", "For light polarised across c, the ε₂ of the transitions between bands is already over 1 at 0.3 eV, the lowest energy that is looked at, so no onset is given. A clear window, in which it stays under 1 just above the plasmon, is looked for only where the plasmon lies under 5 eV.", "At 633 nm, depending on the polarisation, it reflects 58% across c and 53% along c, a contrast of 4 points by the unrounded values.", "The absorption of a small sphere of it in water has no strong, clear peak between 0.5 and 5 eV, but rises to 78 μm² per μm³ by 5 eV. The sphere's plasmon needs ε₁ near −3.5 and a small ε₂.", "From 5.59 eV to 7.25 eV, ε₁ is negative for one polarisation and positive for another, and that is the widest of several such stretches. But to count as hyperbolic it has to be larger in size than ε₂ in both, and no such range is 0.05 eV wide. Within that stretch it comes nearest at 6.80 eV, where ε is 1.1 + 4.5i across c and −1.2 + 3.3i along c."]}, "run_times": {"this_property": ["r²SCAN single point with independent-particle optics (10 atoms, 384 k-points, 192-point k-mesh for the optics, 158 bands, k·p interpolation between the k-points): 96 s on 4 vCPUs (AMD EPYC)."]}}